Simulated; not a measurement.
{"formula": "Y4AgAl", "space_group": "P4/mmm", "property": "altermagnetism and spin splitting", "method": {"name": "r²SCAN", "program": "dft", "known_error": "Its classing of a given order agreed with a second analysis for all 137 antiferromagnets in our tests, so it is as sure as the calculated order and structure."}, "notes": ["The remaining notes are on the crystal's structure and ground state.", "r²SCAN can give a metal moments that are too large, or that the real one lacks, and can choose the wrong order."], "caution": "The crystal's structure or ground state is in some doubt; see the notes after the results.", "values": {"is_altermagnet": false, "largest_spin_moment_within_a_sphere_μB": 0.3}, "structure": {"cell": {"a": 3.651, "c": 12.145}, "sites": [["Y", "2g", 0, 0, 0.3523], ["Y", "2h", 0.5, 0.5, 0.1483], ["Ag", "1a", 0, 0, 0], ["Al", "1d", 0.5, 0.5, 0.5]], "relaxed_in": "r²SCAN", "starting_structure": "a calculated one from the Alexandria database"}, "ground_state": {"method": "r²SCAN", "program": "dft", "energy_above_hull_meV_per_atom": 36, "magnetic_order": "antiferromagnetic", "kind_of_order_is_decided_in_this_method": false}, "notes_on_the_results": {"notes": ["In the calculated order, spins are opposed in all of the Y1–Y1 pairs at 3.59 Å and in none of the Y2–Y2 pairs at 3.60 Å. An element's sites are numbered as they come in the structure. The real crystal's pattern can be another.", "It isn't an altermagnet, since a translation takes one spin's atoms to the other's, which makes the two spins' bands the same at every k-point. None of the orders that were searched is one.", "The remaining notes are on the crystal's structure and ground state.", "The magnetic order is undecided, since the lowest states are too close to rank with confidence."]}}